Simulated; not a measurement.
{"formula": "Ti8ON4", "space_group": "P-4m2", "property": "electric field gradients and quadrupole couplings", "method": {"name": "r²SCAN", "program": "dft", "known_error": "In our tests on 74 crystals, 83 quadrupole couplings of various elements lay typically 10% from the measured ones, and within 25% four times in five, though small ones can be far off."}, "notes": ["The gradients are for atoms at rest. Vzz is the tensor's principal value of largest size. A coupling is the size of eQVzz/h, for the isotope's tabulated quadrupole moment Q (Stone, IAEA, INDC(NDS)-0833, 2021). A site's number counts its element's sites in the structure's order."], "caution": "Some of these results are doubtful; see the notes after them.", "structure": {"cell": {"a": 4.19, "c": 8.52}, "sites": [["Ti", "2e", 0, 0, 0.2495], ["Ti", "2f", 0.5, 0.5, 0.2566], ["Ti", "2g", 0, 0.5, 0.0122], ["Ti", "2g", 0, 0.5, 0.484], ["O", "1a", 0, 0, 0], ["N", "1c", 0.5, 0.5, 0.5], ["N", "1d", 0, 0, 0.5], ["N", "2g", 0, 0.5, 0.2497]], "relaxed_in": "r²SCAN", "starting_structure": "a calculated one, made by putting other elements into a structure from the Materials Project or the Crystallography Open Database and relaxing it with the learned potential PET-OMat"}, "values": {"sites": {"Ti1": {"Vzz_1e21_V_per_m2": -4.41, "asymmetry": 0.39, "isotope": "49Ti", "quadrupole_coupling_size_MHz": 26.3, "highest_NQR_line_MHz": 5.56}, "Ti2": {"Vzz_1e21_V_per_m2": 4.59, "asymmetry": 0.94, "isotope": "49Ti", "quadrupole_coupling_size_MHz": 27.4, "highest_NQR_line_MHz": 5.32}, "Ti3": {"Vzz_1e21_V_per_m2": -2.74, "asymmetry": 0.3, "isotope": "49Ti", "quadrupole_coupling_size_MHz": 16.4, "highest_NQR_line_MHz": 3.48}, "Ti4": {"Vzz_1e21_V_per_m2": -0.54, "asymmetry": 0.61, "isotope": "49Ti", "quadrupole_coupling_size_MHz": 3.25, "highest_NQR_line_MHz": 0.67}, "O": {"Vzz_1e21_V_per_m2": 0.86, "asymmetry": 0.0, "isotope": "17O", "quadrupole_coupling_size_MHz": 0.532, "highest_NQR_line_MHz": 0.16}, "N1": {"Vzz_1e21_V_per_m2": -0.27, "asymmetry": 0.0, "Vzz_axis": "along c (towards a neighbouring Ti)", "isotope": "14N", "quadrupole_coupling_size_MHz": 0.131, "highest_NQR_line_MHz": 0.098}, "N2": {"Vzz_1e21_V_per_m2": 0.4, "asymmetry": 0.0, "Vzz_axis": "along c (towards a neighbouring Ti)", "isotope": "14N", "quadrupole_coupling_size_MHz": 0.196, "highest_NQR_line_MHz": 0.147}, "N3": {"Vzz_1e21_V_per_m2": -0.41, "asymmetry": 0.94, "Vzz_axis": "along c (towards a neighbouring Ti)", "isotope": "14N", "quadrupole_coupling_size_MHz": 0.2, "highest_NQR_line_MHz": 0.197}}}, "ground_state": {"method": "r²SCAN", "program": "dft", "energy_above_hull_meV_per_atom": 53, "magnetic_order": "none"}, "notes_on_the_results": {"notes": ["By Löwdin's projections, N1's p orbital along the axis of Vzz holds 1.43 electrons, and the two across it 1.43 each on average; N2's p orbital along the axis of Vzz holds 1.43 electrons, and the two across it 1.43 each on average; N3's p orbital along the axis of Vzz holds 1.42 electrons, and the two across it 1.43 each on average. These counts move charge from anions to cations, so they compare only between sites with like neighbours, and to about 0.03 electron. In our tests an imbalance of under 0.2 electron followed the gradient poorly.", "At Ti1, Ti2, Ti3, Ti4 and O, a coarser mesh of k-points may change the gradient by up to a quarter, or by 0.04 × 10²¹ V/m² where it is small.", "Where the asymmetry is near 1, Vzz's sign and axis say little."]}, "run_times": {"this_property": ["r²SCAN single point with electric field gradients (13 atoms, 1,210 k-points): 12 s on 16 vCPUs (AMD EPYC).", "r²SCAN single point with electric field gradients (13 atoms, 576 k-points): 27 s on 4 vCPUs (AMD EPYC).", "r²SCAN single point (13 atoms, 576 k-points): 30 s on 4 vCPUs (AMD EPYC).", "Together these used 7.0 vCPU-minutes."]}}